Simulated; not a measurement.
{"formula": "Ba2Pt6GeAs", "space_group": "R-3m", "property": "relaxed structure and formation energy", "method": {"name": "r²SCAN", "program": "our DFT code", "known_error": "On alloys and other crystals with few anions or none in our tests, it missed measured formation enthalpies by 0.05 eV per atom and volumes by 1.5% on average. Its competing phases and elements may have used any of our builds. Put on one zero, their energies agreed within 0.13 meV per atom in nine of ten, but about one magnetic run in fifty ended in another state."}, "notes": ["A learned potential took the relaxation's first steps, and DFT finished it. No distortion of lower symmetry was looked for, except any that an order of spins or orbitals brings, so the crystal may be unstable against one.", "The values with spin–orbit coupling rest on a further run, with no atom moved. All the others leave it out. In our tests on six compounds, our DFT code and VASP differed by 0.01 eV per atom on average in the coupling's effect on the formation energy.", "The hull is built from a list of measured and predicted phases of these elements, in the same method. Most of those were relaxed by a learned potential and then loosely by DFT, which in a few left the potential's cell as it was.", "In our tests the cohesive energies of 22 transition metals missed by 0.4 eV per atom on average, and a compound carries its elements' errors in proportion.", "The states at the Fermi level are averaged over about 0.1 eV.", "Our list of phases has no other structure of this formula, so none was compared."], "structure": {"cell": {"a": 6.713, "c": 16.71}, "sites": [["Ba", "6c", 0, 0, 0.2893], ["Pt", "18h", 0.1356, 0.8644, 0.1161], ["Ge", "3a", 0, 0, 0], ["As", "3b", 0, 0, 0.5]], "relaxed_in": "r²SCAN", "before_relaxation": {"source": "a calculated one from the Alexandria database", "space_group": "R-3m", "cell": {"a": 6.771, "c": 16.919}, "sites": [["Ba", "6c", 0, 0, 0.2891], ["Pt", "18h", 0.1356, 0.8644, 0.1161], ["Ge", "3a", 0, 0, 0], ["As", "3b", 0, 0, 0.5]]}}, "values": {"formation_energy_eV_per_atom": -0.745, "energy_above_hull_meV_per_atom": 38, "cohesive_energy_eV_per_atom": 5.24, "band_gap_eV": 0.0, "states_at_fermi_level_per_eV_per_atom": 0.4, "unenhanced_sommerfeld_coefficient_mJ_per_K2_per_mol_of_atoms": 0.95, "density_g_per_cm3": 12.17, "volume_Å3_per_atom": 21.74, "magnetic_order": "none", "formation_energy_with_spin_orbit_eV_per_atom": -0.696, "band_gap_with_spin_orbit_eV": 0.0, "states_at_fermi_level_with_spin_orbit_per_eV_per_atom": 0.42, "dimensions_of_bonding": 3, "is_polar": false, "nearest_neighbours_Å": {"Pt–As": 2.45, "Pt–Ge": 2.5, "Ba–Pt": 3.3}, "neighbours": {"Ba": "12 Pt (3 at 3.30, 3 at 3.53 and 6 at 3.58 Å), 1 As at 3.52 Å, 3 Ge at 3.95 Å and 3 Ba at 4.15 Å", "Pt": "1 As at 2.45 Å, 1 Ge at 2.50 Å, 4 Pt (2 at 2.73 and 2 at 2.85 Å) and 4 Ba (1 at 3.30, 1 at 3.53 and 2 at 3.58 Å)", "Ge": "6 Pt at 2.50 Å", "As": "6 Pt at 2.45 Å and 2 Ba at 3.52 Å [AsPt₆Ba₂ cube]"}, "lowest_mixture_of_other_formulas": [{"formula": "Ba2Pt8As", "space_group": "Amm2", "share_of_atoms": 0.44, "formation_energy_eV_per_atom": -0.677, "structure_is_by_analogy": true}, {"formula": "BaPt3Ge", "space_group": "P4mm", "share_of_atoms": 0.2, "formation_energy_eV_per_atom": -0.77, "structure_is_from": "our own calculations"}, {"formula": "BaPtAs", "space_group": "P2_13", "share_of_atoms": 0.18, "formation_energy_eV_per_atom": -1.157, "structure_is_from": "the Materials Project"}, {"formula": "BaPt5Ge3", "space_group": "Cmcm", "share_of_atoms": 0.18, "formation_energy_eV_per_atom": -0.684, "structure_is_from": "Alexandria"}], "energy_above_that_mixture_meV_per_atom": 38}, "notes_on_the_results": {"notes": ["The formation energy is relative to bcc Ba, fcc Pt, diamond Ge and black As (not its usual form).", "No lower state came from starting with parallel spins."]}, "run_times": {"relaxation_and_ground_state": ["The learned potential PET-MAD, first guess at the structure, which DFT may not use (10 atoms): 12 s on 4 vCPUs (AMD EPYC).", "Our DFT code, r²SCAN single point, 5 runs (10 atoms): from 13 s (196 k-points, light settings) to 24 s (432 k-points) on 4 vCPUs (AMD EPYC), summing to 87 s.", "Our DFT code, r²SCAN relaxation (10 atoms, 6×6×6 k-mesh, 5 steps): 9 s on 16 vCPUs (AMD EPYC).", "Our DFT code, r²SCAN single point with band energies (10 atoms, 6×6×6 k-mesh, bands at 111 k-points): 12 s on 16 vCPUs (AMD EPYC).", "Our DFT code, r²SCAN single point with density of states (10 atoms, 108 k-points, 864-point k-mesh for the density of states): 11 s on 16 vCPUs (AMD EPYC).", "Our DFT code, r²SCAN+SOC single point with density of states (10 atoms, 108 k-points, 864-point k-mesh for the density of states): 30 s on 16 vCPUs (AMD EPYC).", "Together these used 23 vCPU-minutes."]}}